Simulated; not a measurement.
{"formula": "MgCd2ZnTe4", "space_group": "I-4", "property": "point defect", "of": {"defect": "interstitial H"}, "method": {"name": "r²SCAN+rVV10 supercell at one k-point, searched from several starting structures in PBEsol, corrected for its size, and set against HSE06's band edges", "program": "VASP 6.6.1, with our DFT code for the band edges and the permittivity, and pydefect 0.10.1 for the correction", "known_error": "Hydrogen's levels were 0.07 eV from measured ones on average in eight semiconductors; formation energies were 0.5 eV off for Schottky and Frenkel pairs, nearly all in halides, and a like calculation of neutral oxygen vacancies was 0.8 eV off."}, "notes": ["Charges from +1 to −1 were calculated, in a supercell of 48 atoms whose images lie 11.9 Å apart. There, at one mean-value k-point, away from Γ, VASP relaxed ten defect structures with PBEsol, and then, with r²SCAN+rVV10, the best at each charge that the defect held. A relaxation stops, often at its first step in the second functional, once it is predicted to gain under 4 meV more in the first or 8 meV in the second, and that gain is counted. One that runs out of steps may have up to 50 meV left. The size correction (after Kumagai and Oba) uses a static permittivity of 9.5 to 9.6 by axis.", "H₂ is taken as no richer than at 1000 K and 1 bar, and all else is at 0 K.", "Only its likeliest places were calculated, so a lower one may have been missed. Only the nearest neighbours are listed, so longer bonds may be left out.", "The remaining notes are on the crystal's structure and ground state.", "The gap in r²SCAN+rVV10 is typically 20 to 30% too narrow, by our tests.", "With spin–orbit coupling a gap in r²SCAN+rVV10 is usually too narrow, so it needn't be nearer the real one than the gap without."], "caution": "Some of these results are doubtful; see the notes after them.", "values": {"host_band_gap_eV": 2.14, "stable_charges": [1, -1], "transition_levels": [{"charges": "+1/-1", "above_valence_band_eV": 1.1, "below_conduction_band_eV": 1.04}], "formation_energy_with_fermi_level_at_valence_band_top_eV": {"+1": 0.95, "-1": 3.15}, "formation_energy_with_fermi_level_in_mid_gap_eV": 2.02, "growth_for_these_energies": {"favours_the_defect": "most", "chemical_potentials_from_elements_at_0_K_eV": {"H": -0.71}, "in_equilibrium_with": ["H₂ gas at 1000 K and 1 bar"]}}, "structure": {"cell": {"a": 6.387, "c": 12.766}, "sites": [["Mg", "2a", 0, 0, 0], ["Cd", "2b", 0, 0, 0.5], ["Cd", "2c", 0, 0.5, 0.25], ["Zn", "2d", 0, 0.5, 0.75], ["Te", "8g", 0.2345, 0.2593, 0.8711]], "relaxed_in": "r²SCAN+rVV10", "starting_structure": "a calculated one from the Open Quantum Materials Database"}, "ground_state": {"method": "r²SCAN+rVV10", "program": "our DFT code", "energy_above_hull_meV_per_atom": 8, "magnetic_order": "none"}, "notes_on_the_results": {"notes": ["Aligned by the mean electrostatic potential, HSE06's valence-band top lies 0.25 eV below r²SCAN+rVV10's, and its conduction-band bottom 0.16 eV above r²SCAN+rVV10's, whose gap is 1.74 eV with the supercell's settings. These values leave out spin–orbit coupling, which narrows the ground state's gap by 0.26 eV. Unless it is said below, a deep level stays put while those edges move, so its depth changes by that edge's shift.", "The level (+1/−1) takes more than one electron at once (negative U), and there the charge 0 lies 0.50 eV higher with its hole self-trapped (and its self-interaction taken out).", "At a charge of +1, it has 1 Te at 1.69 Å. At a charge of −1, it has 1 Zn at 1.65 Å and 1 Mg at 2.01 Å, and one Zn atom has moved 1.3 Å towards it.", "These further numbers aren't settled. The distortion that traps the hole costs 1.10 eV, so that its light would peak at 0.45 eV.", "With the Fermi level at the valence-band top, the formation energy is 2.55 eV at a charge of 0. By these runs that charge is never stable."]}, "run_times": {"this_property": ["Our DFT code, r²SCAN single point, 2 runs (8 atoms): 14 s (128 k-points) and 20 s (32 k-points) on 4 vCPUs.", "Our DFT code, r²SCAN single point with band energies (8 atoms, 32 k-points, bands at 49 k-points): 5 s on 16 vCPUs (AMD EPYC).", "Our DFT code, r²SCAN single point with band energies, 2 runs (8 atoms): 6 s (75 k-points, bands at 4 k-points) and 12 s (32 k-points, bands at 13 k-points) on 4 vCPUs.", "Our DFT code, HSE06 single point with band energies (8 atoms, 32 k-points, bands at 1 k-point): 43 s on 16 vCPUs (Intel Xeon).", "Our DFT code, r²SCAN DFPT Γ-point phonons, permittivity and Born charges with their ground state (8 atoms, 75 k-points, 7×7×7 k-mesh for the density and further k-points of its own for the field's response): 3.4 min on 4 vCPUs (Intel Xeon 6975P-C).", "pydefect, finite-size charge corrections, 16 runs: 2 to 3 s each on 4 vCPUs (Intel Xeon), summing to 34 s.", "Its runs, timed or not, include those on the perfect crystal, and any on an element, but not those behind its hull of competing phases."]}}